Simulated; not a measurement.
{"step": "Ti(N(CH3)2)3Cp(NH)* → Ti(HN(CH3)2)(N(CH3)2)2CpN*", "abbreviations": {"Cp": "cyclopentadienyl, C5H5"}, "face": "TiN(100)", "about": "Part of a network of reactions for the thermal atomic layer deposition of TiN on itself. The slab was cut from the crystal at rev-vdW-DF2's lattice (a = 4.230 Å), and is 6.4 Å thick, with its lowest 50% of atoms held and N and Ti outermost. In rev-vdW-DF2 it had the lowest surface energy of 6 endings with the film's own formula, of 6 low-index faces that aren't polar, each in its smallest cell. In rev-vdW-DF2's tests of this slab with Cl, CO and an adatom, a finer k-mesh than the energies' moved an energy of adsorption by up to 0.03 eV (1.4%), a wider cell (where the site was the same) by 0.010 eV (0.5%), and more held layers by 0.12 eV (6.2%), where the percentages are of those energies' mean size. Its low work function can bring the program's warning of density in the vacuum, but 7.5 Å more vacuum moved the energies of NH₃, NH₂ and Br by under 0.001 eV (0.1% of their binding). Vibrations are taken on a rigid slab, so by the reduced mass the stretch of a bond to one of its N, other than H's, can be a quarter or more too low.", "method": "Plane-wave PAW DFT in our DFT code. rev-vdW-DF2 made the structures and vibrations, from starts that learned potentials proposed, and r²SCAN+rVV10, optB88-vdW and RPBE are single points on those structures. optB88-vdW is close kin to rev-vdW-DF2, so their agreement shows little, and RPBE has no dispersion, so it binds large fragments too weakly. A star marks what is adsorbed. Each fragment is alone in its cell on a clean face, where a film that grows is crowded and rough. Energies are electronic, with no zero-point energy unless they say so. The slab is Ti60N60, with its lowest 60 atoms held, in a cell of 1.34 nm² by 27.5 Å, with a dipole correction. Its k-mesh is 2×2 shifted for structures and 2×2 shifted for energies, which are extrapolated from a Gaussian smearing of 0.2 eV. Each energy had a search for lower electronic states. rev-vdW-DF2's also tested for a magnet, and the other methods have spin only where it found one. Wavenumbers are with the slab held still, so by the reduced mass the stretch of a bond to one of its atoms is too low, by up to about half where that atom is much the lighter. Reactants and products are each at their lowest found, and apart, from runs that aren't among those timed here. Atoms count as bonded within 1.22 times the sum of their covalent radii plus 0.1 Å, and hollows of different stacking aren't told apart.", "search": "The learned potential PET-MAD began 36 scans and 80 guesses with the bonds half made, and refined the lowest. Another learned potential climbed from 32 copies of the lowest tops. DFT tried 2 of the lowest paths, and a lower one may exist. Moves between sites and conformers are taken to be faster than the step. One calculator jumped between all these structures, which is the likely cause of any warning on its trajectory's energy.", "known_errors": ["Against 15 barriers of small molecules on Ru, Rh, Ir and NiAl, derived from measurements (three are those of functionals that match molecular beams, one of them RPBE), the mean absolute error was 0.41 eV (46% of the mean size) in rev-vdW-DF2, 0.50 (55%) in r²SCAN+rVV10, 0.35 (39%) in optB88-vdW and 0.16 (18%) in RPBE. On average rev-vdW-DF2 put the 7 from the gas 0.56 eV (77%) too low, the 5 splittings on the surface 0.29 eV (31%) too low and the 3 recombinations 0.28 eV (22%) too high. In rev-vdW-DF2, 29 differences between them of over 0.2 eV (0.87 on average) were 58% off, and 86% had the right sign. So rev-vdW-DF2 missed our pass mark (0.2 eV and 25%, with differences under 50% off and 85% right in sign). RPBE met it. Trends between faces are barely tested. No measured case had a halogen, a precursor or a large ligand, or was on Mo or a silicide.", "In all 26 whole reactions that were checked against tabulated enthalpies (of metal halides, carbonyls and RuO₄), all four methods put the way from the gaseous precursor to the film too far uphill, by a mean 1.6 to 1.9 eV a molecule (47% to 57% of the mean size). Their spread doesn't show this error, and how it's shared among the steps is unknown.", "A random 162 steps were searched again on PET-MAD alone, about three times as hard and from another seed. In rev-vdW-DF2 its top was over 0.1 eV lower (about 14% of a typical barrier) in 24, and that much higher in 11. Only 10 of the lower ones were converged saddles that lead to the products, and those were at most 0.5 eV lower.", "As a test of the program alone, VASP made r²SCAN+rVV10 single points on the same structures for 1099 steps of smaller fragments without spin. Its barriers differed from our DFT code's by a mean 0.004 eV (0.6% of their mean size), and by at most 0.03."], "outcome": "On the lowest proposed path DFT couldn't converge this step's saddle, so the barrier is only an estimate, which may be too high or too low. The top is no stationary point: DFT relaxed it with its reacting coordinates held where PET-MAD's path was highest, and with springs on any other bond within the adsorbate that was about to part. ", "reaction_energy_eV": {"rev-vdW-DF2": 0.09, "r²SCAN+rVV10": 0.22, "optB88-vdW": 0.05, "RPBE": -0.73, "range": "0.95 eV, 349% of their mean size (0.17 eV without RPBE)", "signs": "differ, but only by RPBE's"}, "in_rev-vdW-DF2": {"apart": {"Ti(N(CH3)2)3Cp(NH)*": "N to 1 Ti (×3); C to 1 Ti; H to 1 Ti", "Ti(HN(CH3)2)(N(CH3)2)2CpN*": "Ti to 1 Ti; N to 1 Ti (×2)"}, "at_the_top": {"bonds_to_the_slab_Å": {"N6–Ti(s)": [2.5], "N15–Ti(s)": [2.55], "N39–Ti(s)": [1.85]}, "own_bonds_Å": {"Ti1–N6": 2.29, "C2–N6": 1.47, "N6–C7": 1.47, "Ti1–N15": 2.5, "C11–N15": 1.46, "N15–C16": 1.47, "Ti1–N24": 2.02, "C20–N24": 1.43, "N24–C25": 1.45, "Ti1–C29": 2.39, "Ti1–C31": 2.44, "C29–C31": 1.42, "Ti1–C33": 2.47, "C31–C33": 1.41, "Ti1–C35": 2.41, "C33–C35": 1.42, "Ti1–C37": 2.38, "C29–C37": 1.41, "C35–C37": 1.42, "Ti1–N39": 1.89, "Ti1–H40": 1.95, "N15–H40": 1.35, "N39–H40": 1.25}, "bader_charge_e": -1.11, "bader_charges_e": {"Ti1": 1.88, "C2": 0.32, "N6": -1.08, "C7": 0.31, "C11": 0.32, "N15": -1.11, "C16": 0.33, "C20": 0.3, "N24": -1.08, "C25": 0.35, "C29": -0.12, "C31": -0.14, "C33": -0.1, "C35": -0.15, "C37": -0.13, "N39": -1.28}, "work_function_eV": {"clean": 3.18, "with_it": 3.26}, "d_band_centre_of_the_bonded_atoms_when_clean_eV": 0.79, "largest_move_of_a_slab_atom_Å": 0.37}}, "notes": ["Past the top further bonds part, to give Ti(N(CH3)2)2CpN* + HN(CH3)2*, so the path doesn't end at the equation's products, and any backward rate follows only from detailed balance."], "run_times": ["a search for a fragment's poses with the learned potential PET-MAD (160 atoms): 2,345 s on 16 vCPUs (Intel Xeon).", "a search for a step's saddles with the learned potential PET-MAD (160 atoms): 8,219 s on 16 vCPUs (AMD EPYC).", "rev-vdW-DF2 search for a saddle and its ends in our DFT code, with the learned potential PET-MAD choosing the steps (160 atoms): 13,442 s on 16 vCPUs (AMD EPYC).", "rev-vdW-DF2 relaxation of a slab in our DFT code (120 atoms): 53 s on 16 vCPUs (AMD EPYC).", "rev-vdW-DF2 single point on a slab in our DFT code, with a search for lower electronic states, 3 runs (120 to 160 atoms): 42 to 694 s each on 16 vCPUs (AMD EPYC).", "r²SCAN+rVV10 single point on a slab in our DFT code, with a search for lower electronic states, 2 runs (120 to 160 atoms): 247 to 413 s each on 16 vCPUs (AMD EPYC, Intel Xeon).", "optB88-vdW single point on a slab in our DFT code, with a search for lower electronic states, 2 runs (120 to 160 atoms): 58 to 130 s each on 16 vCPUs (AMD EPYC, Intel Xeon).", "RPBE single point on a slab in our DFT code, with a search for lower electronic states, 2 runs (120 to 160 atoms): 42 to 62 s each on 16 vCPUs (AMD EPYC).", "searches for saddles and their ends with a learned potential, and not DFT (160 atoms): 36 s on one shared H100.", "rev-vdW-DF2 force constants of an adsorbate by finite differences in our DFT code, 7 runs (160 atoms): 749 to 2,869 s each on 16 vCPUs (AMD EPYC, Intel Xeon)."]}